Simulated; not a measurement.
{"formula": "PbSe", "space_group": "Fm-3m", "property": "dielectric response", "method": {"name": "r²SCAN perturbation theory for the field, and r²SCAN+rVV10 finite displacements for the vibrations, at 0 K", "program": "dft", "known_error": "In our tests of r²SCAN on salts of Pb or Bi, without spin–orbit coupling, the static permittivity was typically 17% from the measured one and up to 68% (12 crystals), and the electronic permittivity was typically 26% too low where it was over 10 (6 crystals)."}, "notes": ["The indices and the reflectance, at normal incidence, hold well below the gap and above the vibrations, and the polarisability is by Clausius and Mossotti's relation.", "The listed frequencies are harmonic, at Γ and transverse, with each degenerate set given once. Stability away from Γ wasn't calculated.", "The remaining notes are on the crystal's structure and ground state.", "Without spin–orbit coupling, the gap in r²SCAN+rVV10 of a compound of Pb, Bi or Po can be far wider than the real one, as it is in PbTe and Bi₂Te₃.", "With spin–orbit coupling a gap in r²SCAN+rVV10 is usually too narrow, so it needn't be nearer the real one than the gap without."], "caution": "Some of these results are doubtful; see the notes after them.", "values": {"static_permittivity": 195, "electronic_permittivity": 17.6, "ionic_permittivity": 177, "refractive_index": 4.2, "principal_refractive_indices": [4.196, 4.196, 4.196], "birefringence": 0.0, "reflectance_below_the_gap": 0.378, "electronic_polarisability_Å3_per_formula_unit": 11.7, "static_permittivity_tensor": [[195, 0, 0], [0, 195, 0], [0, 0, 195]], "electronic_permittivity_tensor": [[17.6, 0, 0], [0, 17.6, 0], [0, 0, 17.6]], "born_charges_e": [{"site": "Pb", "mean": 4.85}, {"site": "Se", "mean": -4.85}], "infrared_active_frequencies_cm-1": [44], "permittivity_that_each_adds": [177], "other_optical_frequencies_cm-1": [], "highest_polar_longitudinal_frequency_cm-1": 148}, "measured": ["The measured static permittivity is 210 (quoted by Weerdenburg et al., The Journal of Physical Chemistry C, 2024).", "The measured electronic permittivity is 23, from the refractive index (quoted by Egerton, thesis, 1968).", "A static permittivity can change greatly with temperature where a phonon is soft.", "Measured: electronic permittivity 22.9.", "Measured: electronic permittivity 25.2 (rock-salt).", "Measured: electronic permittivity 24 (cubic).", "Measured: refractive index 4.69 (long-wavelength limit, n infinity).", "Measured: refractive index 4.7 (long-wavelength index).", "Measured: refractive index 4.64 (at 826.6 nm).", "Measured: static permittivity 250 (rock-salt).", "Measured: static permittivity 227 (rock-salt).", "Measured: static permittivity 250 (298 K, from measured phonon frequencies via Lyddane-Sachs-Teller relation).", "Measured: zone-centre LO phonon 133 cm⁻¹ (NaCl type, 300 K).", "Measured: zone-centre TO phonon 44 cm⁻¹ (300 K).", "Measured: zone-centre TO phonon 44 cm⁻¹ (NaCl type, 77 K)."], "structure": {"cell": {"a": 6.139}, "sites": [["Pb", "4a", 0, 0, 0], ["Se", "4b", 0.5, 0.5, 0.5]], "relaxed_in": "r²SCAN+rVV10", "starting_structure": "a calculated one from the Materials Project"}, "ground_state": {"method": "r²SCAN+rVV10", "program": "dft", "energy_above_hull_meV_per_atom": 0, "magnetic_order": "none"}, "notes_on_the_results": {"notes": ["The ions' part of the static permittivity comes from the vibration at 44 cm⁻¹, whose kinetic energy is 72% Se and 28% Pb.", "Spin–orbit coupling closes the gap in r²SCAN+rVV10, so these values, which leave it out, may be far off.", "With so narrow a gap the electronic permittivity can be far off.", "The structure's symmetry forbids piezoelectricity.", "The remaining notes are on the crystal's structure and ground state.", "The crystal's relaxation began in space group Pnma with 8 atoms in the primitive cell, and ended within 0.03 Å of the higher symmetry of space group Fm-3m.", "An estimate puts this formula's other structure higher. It rests on a stored DFT result in the DFT code's r²SCAN+rVV10."]}, "run_times": {"this_property": ["r²SCAN+rVV10 finite-difference Γ-point phonons with their ground state (2 atoms, 9×9×9 k-mesh): 26 s on 4 vCPUs (AMD EPYC).", "r²SCAN+rVV10 finite-difference Γ-point phonons with their ground state (2 atoms, 14×14×14 k-mesh): 18 s on 16 vCPUs (AMD EPYC).", "r²SCAN DFPT permittivity and Born charges with their ground state (2 atoms, 9×9×9 k-mesh, 12×12×12 k-mesh for the field's response in a reduced basis): 63 s on 4 vCPUs (AMD EPYC).", "Together these used 11 vCPU-minutes."]}}